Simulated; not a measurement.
{"formula": "Rb2PbZnF6", "space_group": "Fm-3m", "property": "Bader charges", "method": {"name": "r²SCAN, with Bader's analysis of the density", "program": "our DFT code", "known_error": "In our tests on over 100 crystals, our DFT code's and VASP's mean charges of an element differed by 0.01 e in the median, and by about 0.3 e at most, in perchlorates, where our DFT code's match a calculation with all the electrons."}, "notes": ["A Bader charge is not an oxidation state: in a salt it's usually smaller, and in an alloy it also counts how the atoms share the space.", "Our own script averages the atoms' charges, and gives any maximum of the density on a bond between two like atoms of a non-metal or metalloid to those atoms.", "The values leave out spin–orbit coupling.", "The remaining notes are on the crystal's structure and ground state.", "Without spin–orbit coupling, the gap in r²SCAN of a halide of Tl or Pb is typically about 10% too narrow.", "With spin–orbit coupling a gap in r²SCAN is usually too narrow, so it needn't be nearer the real one than the gap without."], "structure": {"cell": {"a": 8.863}, "sites": [["Rb", "8c", 0.25, 0.25, 0.25], ["Pb", "4a", 0, 0, 0], ["Zn", "4b", 0.5, 0.5, 0.5], ["F", "24e", 0.2711, 0, 0]], "relaxed_in": "r²SCAN", "starting_structure": "a calculated one from the Alexandria database"}, "values": {"mean_charges_e": {"Rb": 0.91, "Pb": 1.58, "Zn": 1.51, "F": -0.82}, "mean_basin_volumes_Å3": {"Rb": 25.9, "Pb": 20.3, "Zn": 8.4, "F": 15.6}}, "ground_state": {"method": "r²SCAN", "program": "our DFT code", "energy_above_hull_meV_per_atom": 25, "magnetic_order": "none"}, "run_times": {"this_property": ["Our DFT code, r²SCAN single point with Bader charges (10 atoms, 6×6×6 k-mesh): 10 s on 4 vCPUs (Intel Xeon)."]}}